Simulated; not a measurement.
{"formula": "Ba2CoTeO6", "space_group": "Fm-3m", "property": "effective masses", "method": {"name": "r²SCAN+U without spin–orbit coupling or phonons, as the bare bands' conductivity masses, averaged over each edge's carriers at 300 K", "program": "The DFT code and BoltzTraP2 26.3.1"}, "notes": ["The distance to the next band is the least at one k-point, among the states within 0.1 eV of the edge.", "The masses are averaged over magnetic domains.", "The moments are held in their order, which a real crystal may have lost at 300 K. Another order, even of nearly the same energy, can halve or double a heavy mass.", "These masses can depend strongly on the U, and with the same U two codes differed by a quarter in one of our tests. Real carriers in such a crystal may hop as small polarons, which are left out.", "The remaining notes are on the crystal's structure and ground state.", "In our tests on oxides, the gap in r²SCAN with a U missed measured ones by 0.5 eV on average, and was about as often too wide as too narrow.", "r²SCAN+U can choose the wrong magnetic order, or give one to a crystal that really has none."], "caution": "Some of these results are doubtful; see the notes after them.", "structure": {"cell": {"a": 8.155}, "sites": [["Ba", "8c", 0.25, 0.25, 0.25], ["Co", "4a", 0, 0, 0], ["Te", "4b", 0.5, 0.5, 0.5], ["O", "24e", 0.2622, 0, 0]], "relaxed_in": "r²SCAN+U (U = 2.3 eV on Co)", "starting_structure": "a calculated one from the Alexandria database"}, "values": {"electron_mass_mₑ": 0.32, "electron_density_of_states_mass_mₑ": 0.31, "effective_density_of_conduction_states_at_300_K_per_cm3": 4.4e+18, "distance_to_the_next_conduction_band_of_its_spin_eV": 1.13, "hole_mass_mₑ": 4.0, "hole_density_of_states_mass_mₑ": 3.8, "effective_density_of_valence_states_at_300_K_per_cm3": 1.9e+20, "distance_to_the_next_valence_band_of_its_spin_eV": 0.07}, "ground_state": {"method": "r²SCAN+U", "program": "dft", "energy_above_hull_meV_per_atom": 0, "magnetic_order": "antiferromagnetic"}, "notes_on_the_results": {"notes": ["The magnetic cell is twice as large as the crystal's primitive cell. That folds the bands, so the next band can be the same one, brought from another wavevector."], "on_the_method": {"known_error": "We have no test on magnets or on bands as narrow as its holes', whose masses depend strongly on the functional and the U, and whose real carriers often hop as small polarons."}}, "run_times": {"this_property": ["r²SCAN+U single point with band energies, 6 runs (20 atoms, 216 k-points, spin-polarised): from 24 s (bands at 63 k-points) to 60 s (bands at 293 k-points) on 16 vCPUs (AMD EPYC), summing to 4.3 min.", "BoltzTraP2, band interpolation and Boltzmann transport (20 atoms, 16 bands, 548 irreducible k-points): 40 s on 4 vCPUs (AMD EPYC).", "Together these used 71 vCPU-minutes."]}}